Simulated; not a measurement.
{"formula": "MoTe2", "space_group": "P-6m2", "property": "refractive index and optical absorption", "method": {"name": "r²SCAN+rVV10 by independent particles, moved to HSE06's gap, without excitons, local fields, phonons or spin–orbit coupling", "program": "dft", "known_error": "In our tests on 54 crystals with direct gaps over 1.2 eV, it missed the refractive index measured below the gap by 3% on average, while Abbe numbers were about a quarter too high, and absorption near the edge was often only half the measured."}, "notes": ["Local fields would lower the index and the absorption most for light polarised perpendicular to its layers. In our tests on four layered semiconductors, that index less the one within the layers was 0.2 to 0.6 too high, so a large birefringence may be half the real one, and a small one many times too small or of the wrong sign. If p, d or f levels of Te form a band edge, spin–orbit coupling mixes them, which can shrink the spread between polarisations.", "The onsets share the error of HSE06's gap. In our tests on 150 semiconductors to which it gave 1 to 4 eV, HSE06 missed the measured gap by 0.3 eV on average, and was up to about 1 eV too narrow in ionic ones.", "The remaining notes are on the crystal's structure and ground state.", "Without spin–orbit coupling, a narrow gap in r²SCAN+rVV10 of a compound of Sb, Te, Hg or Tl can be too wide as well as too narrow."], "caution": "Some of these results are doubtful; see the notes after them.", "structure": {"cell": {"a": 3.54, "c": 22.015}, "sites": [["Mo", "1a", 0, 0, 0], ["Mo", "2h", "1/3", "2/3", 0.3222], ["Te", "2g", 0, 0, 0.2406], ["Te", "2g", 0, 0, 0.4037], ["Te", "2h", "1/3", "2/3", 0.0815]], "relaxed_in": "r²SCAN+rVV10", "starting_structure": "a calculated one from the Alexandria database"}, "values": {"refractive_index_at_long_wavelengths": 3.79, "electronic_permittivity": 14.3, "refractive_index_at_589_nm": 4.86, "refractive_index_at_589_nm_by_polarisation": {"across c": 5.32, "along c": 3.89}, "birefringence_at_long_wavelengths": 0.833, "birefringence_at_589_nm": 1.429, "abbe_number": null, "onset_of_direct_absorption_at_1_per_μm_eV": 1.43, "onset_above_band_gap_eV": 0.15, "onset_of_direct_absorption_at_10_per_μm_eV": 1.59, "direct_absorption_at_589_nm_per_μm": 27, "efficiency_of_an_ideal_solar_cell_0.5_μm_thick_by_direct_absorption_percent": 28.3}, "measured": ["Measured on MoTe2 (2H, P63/mmc): electronic permittivity 20.3 (in the basal plane, infrared reflectivity).", "Measured on MoTe2 (2H, P63/mmc): electronic permittivity 8.4 (along c, from reflectance at 1.6 um, at liquid-nitrogen temperature).", "Measured on MoTe2 (2H, P63/mmc): electronic permittivity 8.4 (along c, 77 K, derived from reflectance at 1.6 um, liquid-nitrogen temperature).", "Measured on MoTe2 (2H, P63/mmc): refractive index 4.84 (at 1550 nm, in the basal plane, spectroscopic ellipsometry).", "Measured on MoTe2 (2H, P63/mmc): refractive index 3.3 (at 1550 nm, along c, spectroscopic ellipsometry).", "Measured on MoTe2 (P63/mmc): size of the birefringence 1.54 (roughly, negative, for light of 1,550 nm, by spectroscopic ellipsometry, on exfoliated multilayer flakes)."], "ground_state": {"method": "r²SCAN+rVV10", "program": "dft", "energy_above_hull_meV_per_atom": 11, "magnetic_order": "none"}, "notes_on_the_results": {"notes": ["Every transition is moved up by 0.33 eV, which makes the least direct gap 1.43 eV, as in HSE06. The band gap in HSE06 is 1.28 eV, and without phonons nothing is absorbed between the two.", "The transition across r²SCAN+rVV10's least direct gap, at H, is allowed: its Kane energy 2|p|²/m is 1.45 eV, as a mean over polarisations (2.2 across c and 0.00 along c). That is summed over the 3 transitions within about 0.03 eV of the lowest. Another strong transition lies only 0.12 eV higher, and isn't counted.", "Some polarisation reaches 1 per μm at 1.43 eV, and at 1.89 eV all of them do, a spread of 0.46 eV. By axis, it is first reached at 1.43 eV across c and 1.89 eV along c.", "Up to 8 eV, the mean ε₂, smoothed, has 5 peaks, of which the lowest in energy and the most prominent are 15 at 2.2 eV, 16 at 3.2 eV, 17 at 4.5 eV and 15 at 5.3 eV.", "Light of 589 nm lies above the direct gap, so the index there is the real part of a complex one, which we haven't tested and which can change fast with the wavelength. The mean index doesn't rise from 656 nm to 486, where it is 4.80 and 3.96, so it has no Abbe number.", "Sunlight (AM1.5G) offers 36.5 mA/cm² above the band gap of 1.28 eV, of which a film 500 nm thick on a mirror, with no reflection at its front, absorbs 31.5 by direct transitions. With only the radiative loss of a perfect absorber with that gap, a film's efficiency would be 28.3%.", "Spin–orbit coupling, which is left out, narrows the least direct gap by 0.18 eV, and may move the onsets by as much.", "The remaining notes are on the crystal's structure and ground state.", "The crystal lies 11 meV per atom above another structure of this formula, a measured one (COD 9009147) in space group P6_3/mmc."]}, "run_times": {"this_property": ["HSE06 single point with band energies (9 atoms, 128 k-points, bands at 3 k-points): 42 s on 16 vCPUs (AMD EPYC).", "HSE06 single point (9 atoms, 128 k-points): 54 s on 16 vCPUs (AMD EPYC).", "r²SCAN+rVV10 single point with independent-particle optics, 2 runs (9 atoms, 200 k-points): 43 s (1 k-point for the optics, 30 empty bands) and 12 min (59 empty bands) on 4 vCPUs (AMD EPYC).", "Together these used 76 vCPU-minutes."]}}